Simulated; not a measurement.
{"step": "CH3C(C)CHC(C)CH3* → CH3C(C)CHCCH3* + C*", "face": "Ru(0001)", "about": "Part of a network of reactions for the thermal atomic layer deposition of Ru on itself. The slab was cut from the crystal at rev-vdW-DF2's lattice (a = 2.711, c = 4.276 Å), and is 6.4 Å thick, with its lowest 50% of atoms held. In rev-vdW-DF2's tests of this slab with Cl, CO and an adatom, a finer k-mesh than the energies' moved an energy of adsorption by up to 0.01 eV (0.5%), a wider cell (where the site was the same) by 0.01 eV (0.6%), and more held layers by 0.07 eV (3.3%), where the percentages are of those energies' mean size.", "method": "Plane-wave PAW DFT in our DFT code. rev-vdW-DF2 made the structures and vibrations, from starts that learned potentials proposed, and r²SCAN+rVV10, optB88-vdW and RPBE are single points on those structures. optB88-vdW is close kin to rev-vdW-DF2, so their agreement shows little, and RPBE has no dispersion, so it binds large fragments too weakly. A star marks what is adsorbed. Each fragment is alone in its cell on a clean face, where a film that grows is crowded and rough. Energies are electronic, with no zero-point energy unless they say so. The slab is Ru64, with its lowest 32 atoms held, in a cell of 1.02 nm² by 25 Å, with a dipole correction. Its k-mesh is 2×2 shifted for structures and 3×3 shifted for energies, which are extrapolated from a Gaussian smearing of 0.2 eV. Each energy had a search for lower electronic states. rev-vdW-DF2's also tested for a magnet, and the other methods have spin only where it found one. Wavenumbers are with the slab held still, so by the reduced mass the stretch of a bond to one of its atoms is too low, by up to about half where that atom is much the lighter. Reactants and products are each at their lowest found, and apart, from runs that aren't among those timed here. Atoms count as bonded within 1.22 times the sum of their covalent radii plus 0.1 Å, and hollows of different stacking aren't told apart.", "search": "The learned potential PET-MAD began 18 scans and 40 guesses with the bonds half made, and refined the lowest, which it also tried at 24 other places. Another learned potential climbed from 32 copies of the lowest tops. DFT tried 1 of the lowest paths, and a lower one may exist. Moves between sites and conformers are taken to be faster than the step. One calculator jumped between all these structures, which is the likely cause of any warning on its trajectory's energy.", "known_errors": ["Against 15 barriers of small molecules on Ru, Rh, Ir and NiAl, derived from measurements (three are those of functionals that match molecular beams, one of them RPBE), the mean absolute error was 0.41 eV (46% of the mean size) in rev-vdW-DF2, 0.50 (55%) in r²SCAN+rVV10, 0.35 (39%) in optB88-vdW and 0.16 (18%) in RPBE. On average rev-vdW-DF2 put the 7 from the gas 0.56 eV (77%) too low, the 5 splittings on the surface 0.29 eV (31%) too low and the 3 recombinations 0.28 eV (22%) too high. In rev-vdW-DF2, 29 differences between them of over 0.2 eV (0.87 on average) were 58% off, and 86% had the right sign. So rev-vdW-DF2 missed our pass mark (0.2 eV and 25%, with differences under 50% off and 85% right in sign). RPBE met it. Trends between faces are barely tested. No measured case had a halogen, a precursor or a large ligand, or was on Mo or a silicide.", "A random 162 steps were searched again on PET-MAD alone, about three times as hard and from another seed. In rev-vdW-DF2 its top was over 0.1 eV lower (about 14% of a typical barrier) in 24, and that much higher in 11. Only 10 of the lower ones were converged saddles that lead to the products, and those were at most 0.5 eV lower.", "As a test of the program alone, VASP made r²SCAN+rVV10 single points on the same structures for 1099 steps of smaller fragments without spin. Its barriers differed from our DFT code's by a mean 0.004 eV (0.6% of their mean size), and by at most 0.03."], "outcome": "The top is a saddle that was converged on DFT's forces, with a negative curvature along its mode. DFT relaxations from its two sides gave the structures before and after it. Those could stop at 0.05 eV/Å, so either may be a shelf and no true minimum.", "top_above_the_reactants_eV": {"rev-vdW-DF2": 1.65, "r²SCAN+rVV10": 1.68, "optB88-vdW": 1.61, "RPBE": 1.65, "range": "0.07 eV, 4% of their mean size (0.07 eV without RPBE)"}, "reaction_energy_eV": {"rev-vdW-DF2": 0.48, "r²SCAN+rVV10": 0.39, "optB88-vdW": 0.56, "RPBE": 0.61, "range": "0.22 eV, 43% of their mean size (0.17 eV without RPBE)", "signs": "agree"}, "rates": {"about": "By transition-state theory, at kT/h over the highest in free energy of the top and the two sides, with no tunnelling, diffusion or count of equivalent paths. Where two fragments meet, a constant is per site, and is to be multiplied by both coverages. The adsorbate's atoms vibrate harmonically on a rigid slab, with imaginary modes and those under 50 cm⁻¹ raised to that, which understates the entropy of what is loosely bound.", "°C": [200, 300, 400], "forward": {"rev-vdW-DF2_zero_point_change_to_the_top_eV": -0.09, "rev-vdW-DF2_prefactor_over_the_top_at_300_°C_per_s": "5.8e+12", "log10_rate_constant_per_s": {"rev-vdW-DF2": [-4.0, -1.0, 1.1], "r²SCAN+rVV10": [-4.3, -1.3, 0.9], "optB88-vdW": [-3.5, -0.6, 1.4], "RPBE": [-4.0, -1.0, 1.1], "range": [0.8, 0.7, 0.5], "range_without_RPBE": [0.8, 0.7, 0.5]}}, "backward": {"rev-vdW-DF2_zero_point_change_to_the_top_eV": 0.0, "rev-vdW-DF2_prefactor_over_the_top_at_300_°C_per_s": "8.4e+12", "log10_rate_constant_per_s": {"rev-vdW-DF2": [0.5, 2.7, 4.2], "r²SCAN+rVV10": [-0.9, 1.6, 3.3], "optB88-vdW": [1.7, 3.7, 5.1], "RPBE": [1.8, 3.8, 5.1], "range": [2.7, 2.2, 1.8], "range_without_RPBE": [2.6, 2.1, 1.8]}}}, "in_rev-vdW-DF2": {"apart": {"CH3C(C)CHC(C)CH3*": "C to 3 Ru (×2); C to 1 Ru (×2)", "C*": "C to 3 Ru", "CH3C(C)CHCCH3*": "C to 3 Ru (×2); C to 1 Ru (×3); H to 1 Ru"}, "along_the_path": {"before": {"eV_against_the_top_on_the_structures_mesh": -1.66, "parting_C9–C10_Å": 1.43, "bonded": "C to 3 Ru (×2); C to 1 Ru (×2)"}, "top": {"eV_against_the_top_on_the_structures_mesh": 0.0, "parting_C9–C10_Å": 2.29, "bonded": "C to 3 Ru (×2); C to 1 Ru (×2)"}, "after": {"eV_against_the_top_on_the_structures_mesh": -0.49, "parting_C9–C10_Å": 2.92, "bonded": "C to 3 Ru (×2); C to 1 Ru (×2); C to 2 Ru"}}, "at_the_top": {"bonds_to_the_slab_Å": {"C1–Ru(s)": [2.01, 2.01, 2.06], "C2–Ru(s)": [2.29], "C9–Ru(s)": [2.09], "C10–Ru(s)": [1.9, 1.92, 1.98]}, "own_bonds_Å": {"C1–C2": 1.43, "C2–C3": 1.52, "C2–C7": 1.46, "C7–C9": 1.38, "C9–C11": 1.5}, "bader_charge_e": -1.15, "bader_charges_e": {"C1": -0.48, "C2": -0.06, "C3": 0.02, "C7": -0.02, "C9": -0.17, "C10": -0.55, "C11": 0.02}, "work_function_eV": {"clean": 5.3, "with_it": 4.63}, "d_band_centre_of_the_bonded_atoms_when_clean_eV": -1.46, "largest_move_of_a_slab_atom_Å": 0.15, "wavenumbers_cm-1": "102i 106 132 182 192 218 232 254 270 339 393 447 480 496 537 550 571 620 799 884 940 981 988 1002 1053 1151 1257 1291 1336 1344 1393 1400 1414 1422 1471 2823 2907 2921 2964 2965 2971 3000", "structure_Å": "C1 0.00 0.00 1.31; C2 -0.02 1.08 2.26; C3 1.21 1.31 3.11; H4 2.12 0.91 2.63; H5 1.10 0.80 4.08; H6 1.36 2.38 3.31; C7 -1.23 1.71 2.76; H8 -1.13 2.11 3.78; C9 -2.44 1.92 2.14; C10 -2.86 -0.09 1.13; C11 -3.59 2.45 2.95; H12 -3.32 2.60 4.01; H13 -3.96 3.42 2.55; H14 -4.45 1.76 2.90; Ru(s) -1.40 -0.85 0.15; Ru(s) 1.35 -0.85 0.09; Ru(s) -0.02 1.61 0.02; Ru(s) -2.78 1.61 0.11; Ru(s) -4.23 -0.87 0.08"}}, "run_times": ["a search for a fragment's poses with the learned potential PET-MAD (78 atoms): 294 s on 16 vCPUs (AMD EPYC).", "a search for a step's saddles with the learned potential PET-MAD (78 atoms): 1,316 s on 16 vCPUs (AMD EPYC).", "rev-vdW-DF2 search for a saddle and its ends in our DFT code, with the learned potential PET-MAD choosing the steps (78 atoms): 704 s on 16 vCPUs (AMD EPYC).", "rev-vdW-DF2 relaxation of a slab in our DFT code (64 atoms): 29 s on 16 vCPUs (AMD EPYC).", "rev-vdW-DF2 single point on a slab in our DFT code, with a search for lower electronic states, 3 runs (64 to 78 atoms): 18 to 408 s each on 16 vCPUs (AMD EPYC).", "r²SCAN+rVV10 single point on a slab in our DFT code, with a search for lower electronic states, 2 runs (64 to 78 atoms): 115 to 223 s each on 16 vCPUs (AMD EPYC).", "optB88-vdW single point on a slab in our DFT code, with a search for lower electronic states, 2 runs (64 to 78 atoms): 35 to 89 s each on 16 vCPUs (AMD EPYC).", "RPBE single point on a slab in our DFT code, with a search for lower electronic states, 2 runs (64 to 78 atoms): 31 to 56 s each on 16 vCPUs (AMD EPYC).", "searches for saddles and their ends with a learned potential, and not DFT (78 atoms): 8 s on one shared H100.", "rev-vdW-DF2 force constants of an adsorbate by finite differences in our DFT code, 3 runs (78 atoms): 402 to 722 s each on 16 vCPUs (AMD EPYC)."]}